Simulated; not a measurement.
{"formula": "WPO5", "space_group": "P2_12_12_1", "property": "effective masses", "method": {"name": "r²SCAN+U without spin–orbit coupling or phonons, as the bare bands' conductivity masses, averaged over each edge's carriers at 300 K", "program": "The DFT code and BoltzTraP2 26.3.1"}, "notes": ["A carrier's mass is the harmonic mean over directions.", "The distance to the next band is the least at one k-point, among the states within 0.1 eV of the edge.", "A density-of-states mass is that of one band with both spins which would hold as many carriers.", "Spin–orbit coupling on its heavy atoms can change the masses markedly.", "The moments are held in their order, which a real crystal may have lost at 300 K. Another order, even of nearly the same energy, can halve or double a heavy mass.", "These masses can depend strongly on the U, and with the same U two codes differed by a quarter in one of our tests. Real carriers in such a crystal may hop as small polarons, which are left out.", "Coordinates of k are in the reciprocal axes of the conventional cell.", "The remaining notes are on the crystal's structure and ground state.", "A real form can lie above another if it is made at high pressure or temperature. DFT can also misrank two forms, as r²SCAN puts rutile above anatase, and hcp Co above bcc.", "The gap in r²SCAN+U may be too narrow, but a U on Mo or W can also open a gap in a crystal that is really a metal.", "The magnetic orders were compared without spin–orbit coupling, which is strong on W, and can change which is lowest.", "r²SCAN+U can choose the wrong magnetic order, or give one to a crystal that really has none.", "A U can give moments to a compound with one d electron that really has none, as it does the metal SrVO₃, and VO₂, whose ions really pair.", "With a U, an order of the d orbitals can distort a crystal far more than it really does."], "caution": "Some of these results are doubtful; see the notes after them.", "values": {"electron_mass_mₑ": 7.2, "electron_masses_by_direction_mₑ": {"along a": 4.2, "along c": 11, "along b": 11}, "electron_density_of_states_mass_mₑ": 5.3, "effective_density_of_conduction_states_at_300_K_per_cm3": 3e+20, "conduction_bottom_at": "near k = (0.41, 0.03, 0.05)", "distance_to_the_next_conduction_band_of_its_spin_eV": 0.0, "distance_to_the_conduction_bottom_of_the_other_spin_eV": 0.18, "hole_mass_mₑ": 1.6, "hole_masses_by_direction_mₑ": {"along a": 0.58, "along b": 8.6, "along c": 47}, "hole_density_of_states_mass_mₑ": 2.9, "effective_density_of_valence_states_at_300_K_per_cm3": 1.3e+20, "valence_top_at": "near k = (0.48, 0.06, 0.06)", "distance_to_the_next_valence_band_of_its_spin_eV": 0.0, "distance_to_the_valence_top_of_the_other_spin_eV": 2.83}, "structure": {"cell": {"a": 5.285, "b": 12.313, "c": 13.058}, "sites": [["W", "4a", 0.2437, 0.1003, 0.3998], ["W", "4a", 0.2467, 0.4016, 0.4044], ["P", "4a", 0.2261, 0.3684, 0.7699], ["P", "4a", 0.2326, 0.1313, 0.7698], ["O", "4a", 0.0263, 0.0784, 0.5182], ["O", "4a", 0.027, 0.4207, 0.5109], ["O", "4a", 0.0289, 0.6194, 0.7763], ["O", "4a", 0.042, 0.8795, 0.7697], ["O", "4a", 0.0561, 0.881, 0.1931], ["O", "4a", 0.0774, 0.6192, 0.1875], ["O", "4a", 0.2281, 0.5583, 0.3618], ["O", "4a", 0.2325, 0.942, 0.3624], ["O", "4a", 0.248, 0.7501, 0.3184], ["O", "4a", 0.2493, 0.2505, 0.4188]], "relaxed_in": "r²SCAN+U (U = 3 eV on W)", "starting_structure": "a measured one from the Crystallography Open Database"}, "ground_state": {"method": "r²SCAN+U", "program": "dft", "energy_above_hull_meV_per_atom": 18, "magnetic_order": "ferromagnetic", "kind_of_order_is_decided_in_this_method": false}, "notes_on_the_results": {"notes": ["HSE06 puts the conduction bottom at Γ, so the electrons' masses may differ from these.", "HSE06 puts the valence top at zone-boundary point k = (0.5, 0, 0.5), so the holes' masses may differ from these.", "The remaining notes are on the crystal's structure and ground state.", "The crystal's relaxation began in space group Pnma with 56 atoms in the primitive cell, and didn't keep that symmetry.", "The crystal lies 18 meV per atom above another structure of this formula, one from the Materials Project in space group P2_12_12_1 too but with its atoms arranged differently.", "The magnetic order is undecided, since the lowest states are too close to rank with confidence."], "on_the_method": {"known_error": "We have no test on magnets or on bands as narrow as its electrons', whose masses depend strongly on the functional and the U, and whose real carriers often hop as small polarons."}}, "run_times": {"this_property": ["r²SCAN+U single point with band energies, 8 runs (56 atoms, 63 k-points, spin-polarised): from 76 s (bands at 2 k-points) to 13 min (bands at 160 k-points) on 16 vCPUs (AMD EPYC), summing to 53 min.", "BoltzTraP2, band interpolation and Boltzmann transport (56 atoms, 22 bands, 295 irreducible k-points): 4 s on 4 vCPUs (Intel Xeon).", "Together these used 14 vCPU-hours."]}}